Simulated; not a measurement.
{"formula": "SrMgCo2F8", "space_group": "P2/m", "property": "surface energy and band edges", "of": {"face": "(0 1 1)", "termination": "half a plane of MgF2, with F at 0.79 Å beneath it as cut"}, "method": {"name": "r²SCAN+U (U = 2.3 eV on Co) on a slab, with HSE06 for the band edges that are marked so", "program": "dft", "known_error": "Magnets with a gap are untested, and on ten faces of other crystals ionisation energies were on average 0.8 eV too low in r²SCAN and 0.4 eV off in HSE06, and up to 1.7 and 1.1 too low. No slab in those tests had a U."}, "notes": ["The slab was started in the crystal's magnetic order, and no other was tried at the face.", "The band edges are the crystal's own, and leave out the face's states in the gap.", "The moments are sizes, for each element's outermost atoms, however deep those lie. Each is within a sphere whose radius is about 0.4 of its atom's shortest bond, so a change in that bond at the face changes the value by that alone.", "The cut leaves half of one plane on each side, and a face that ends in a whole plane can have very different values.", "The cut breaks 7.5 Co–F (2.00 to 2.14 Å), 5.0 Mg–F (1.98 to 2.09 Å) and 2.5 Sr–F (2.37 Å) bonds per nm², for the two new faces together.", "The slab is bare and stoichiometric. A learned potential (PET-OMat) chose its cut and starting positions, from which r²SCAN+U relaxed it, with its middle held. A reconstruction may have been missed.", "The remaining notes are on the crystal's structure and ground state.", "In our tests on five chlorides and bromides, the gap in r²SCAN with a U was up to 1.5 eV too narrow. We have tested no fluoride, whose gap may be several eV too narrow.", "r²SCAN+U can choose the wrong magnetic order, or give one to a crystal that really has none."], "caution": "Some of these results are doubtful; see the notes after them.", "structure": {"cell": {"a": 4.799, "b": 6.686, "c": 4.887, "beta": 92.13}, "sites": [["Sr", "1a", 0, 0, 0], ["Mg", "1b", 0, 0.5, 0], ["Co", "2l", 0.5, 0.2657, 0.5], ["F", "2m", 0.3681, 0, 0.7], ["F", "2n", 0.3136, 0.5, 0.714], ["F", "4o", 0.1864, 0.2878, 0.2207]], "relaxed_in": "r²SCAN+U (U = 2.3 eV on Co)", "starting_structure": "a calculated one from the Alexandria database", "slab": {"atoms": 120, "thickness_A": 19.7, "surface_cell": {"a": 9.48, "b": 9.66, "gamma": 119.8}}}, "values": {"surface_energy_J_per_m2": 0.43, "ionisation_energy_eV": 6.8, "electron_affinity_eV": 2.77, "ionisation_energy_hse06_eV": 7.32, "electron_affinity_hse06_eV": 2.14, "gap_at_face_eV": 3.6, "empty_surface_states_below_conduction_bottom_eV": 0.43, "tensile_surface_stress_averaged_over_directions_N_per_m": 0.1, "outer_atoms_move_out_from_slab_middle_A": {"F": {"least": -0.18, "greatest": 0.04}, "Mg": -0.87}, "moment_within_spheres_of_topmost_atoms_μB": {"Co": 2.55}, "their_moment_within_spheres_in_the_crystal_μB": {"Co": 2.63}}, "ground_state": {"method": "r²SCAN+U", "program": "dft", "energy_above_hull_meV_per_atom": 79, "magnetic_order": "antiferromagnetic"}, "notes_on_the_results": {"notes": ["Relaxing forms new Mg–F bonds of 2.09 Å in place of severed ones.", "It moves F atoms by up to 1.1 Å, so the values are of a face that has rearranged, and may no longer end as it was cut.", "The surface energy isn't converged with thickness, or else the two slabs' spins or orbitals are in different states: a thinner slab gives 0.5 J/m².", "In HSE06 the crystal and the slab may have their open shells in different states, so its band edges are less sure.", "The surface stress isn't converged with thickness: a thinner slab gives 0.3 N/m.", "In the slab's middle, the orbitals that have a U started from the crystal's own filling. Near its faces they went on from a thinner slab's, which had started from that too. The free atoms were slightly shaken. Some or all of the outer Co ions ended in another filling than the crystal's. The outer ions' other fillings weren't searched, and one may lie lower.", "Another cut of this face, which the learned potential puts about as low or lower, wasn't calculated to the end or failed a check."]}, "run_times": {"this_property": ["The learned potential PET-OMat, first guess at the structure, which DFT may not use (24 atoms): 11 s on 4 vCPUs (AMD EPYC).", "The learned potential PET-OMat, screening and relaxations of candidate slabs, 4 runs: from 2.3 min (at most 96 atoms, 1 face) to 9.8 min (at most 96 atoms, 11 faces) on 16 vCPUs (AMD EPYC), summing to 21 min.", "r²SCAN+U relaxation in a fixed cell, 13 runs (spin-polarised): from 45 s (24 atoms, 63 k-points, 5 steps) to 10 min (96 atoms, 4 k-points, cell with vacuum, 25 steps) on 16 vCPUs, summing to 51 min.", "r²SCAN+U single point, 16 runs (spin-polarised): from 9 s (24 atoms, 63 k-points) to 8.3 min (120 atoms, 9 k-points, cell with vacuum) on 16 vCPUs, summing to 46 min.", "r²SCAN+U single point with band energies, 4 runs (9 k-points, spin-polarised, cell with vacuum): from 7.7 min (144 atoms, bands at 17 k-points) to 12 min (120 atoms, bands at 14 k-points) on 16 vCPUs, summing to 41 min.", "r²SCAN+U single point with band energies, 2 runs (24 atoms, bands at 1 k-point, spin-polarised): 41 s (16 k-points) and 50 s (30 k-points) on 4 vCPUs (Intel Xeon).", "HSE06 single point (24 atoms, 16 k-points, spin-polarised): 37 s on 16 vCPUs (AMD EPYC).", "HSE06 single point, 2 runs (72 atoms, 4 k-points, spin-polarised, cell with vacuum): 4.3 to 7.6 h each on 32 vCPUs (Intel Xeon).", "Together these used 422 vCPU-hours.", "These runs were for 5 cuts of its faces together."]}}